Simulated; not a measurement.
{"formula": "Gd3WO6(BO3)", "space_group": "P6_3", "property": "band gap", "method": {"name": "HSE06, without phonons or spin–orbit coupling, but for the values that name the coupling", "program": "dft"}, "notes": ["The least direct gap is taken within one spin.", "HSE06's band edges were sought on its k-mesh, at points where the ground state's bands lie at or near their edges, and where its own levels pointed to a narrower gap. So a place that symmetry doesn't fix is usually taken from those bands, and is only rough.", "That is with the moments along c, and is only an estimate, since a magnet's band edges may be other states in the two methods.", "Coordinates of k are in the reciprocal axes of the conventional cell.", "The remaining notes are on the crystal's structure and ground state.", "r²SCAN can choose the wrong magnetic order, or give one to a crystal that really has none."], "caution": "The crystal's structure or ground state is in some doubt; see the notes after the results.", "structure": {"cell": {"a": 8.555, "c": 5.414}, "sites": [["Gd", "6c", 0.083, 0.3583, 0], ["W", "2b", "1/3", "2/3", 0.4585], ["B", "2a", 0, 0, 0.3376], ["O", "6c", 0.0507, 0.1793, 0.3465], ["O", "6c", 0.1353, 0.619, 0.2282], ["O", "6c", 0.1988, 0.7312, 0.6648]], "relaxed_in": "r²SCAN", "starting_structure": "a calculated one from the Materials Project"}, "values": {"band_gap_eV": 4.82, "gap_type": "indirect", "valence_top_at": "M", "conduction_bottom_at": "Γ", "least_direct_gap_eV": 4.89, "least_direct_gap_at": "near k = (0.13, 0, 0)", "band_gap_with_spin_orbit_eV": 4.78}, "ground_state": {"method": "r²SCAN", "program": "dft", "energy_above_hull_meV_per_atom": 0, "band_gap_eV": 3.69, "band_gap_with_spin_orbit_eV": 3.65, "magnetic_order": "ferrimagnetic", "kind_of_order_is_decided_in_this_method": false}, "notes_on_the_results": {"notes": ["Both edges belong to the majority spin.", "The gap with spin–orbit coupling is HSE06's, less the 0.04 eV that the coupling takes from the gap in r²SCAN on this structure.", "The remaining notes are on the crystal's structure and ground state.", "The magnetic order is undecided, since the lowest states are too close to rank with confidence.", "The gap depends on the order: in r²SCAN and on the same k-points, another state, with opposed spins and no net moment, has a gap that is 0.07 eV wider."], "on_the_method": {"known_error": "In our tests on 35 oxides of early transition metals to which it gave over 4 eV, HSE06's gap was always wider than the measured one, mostly an edge of absorption, by 1.0 eV on average."}}, "run_times": {"this_property": ["HSE06 single point with band energies (28 atoms, 36 k-points, bands at 8 k-points, spin-polarised): 3.6 min on 16 vCPUs (AMD EPYC)."]}}